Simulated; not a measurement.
{"formula": "Au8Zn2Si", "space_group": "Immm", "property": "plasma frequency and Fermi velocity", "method": {"name": "r²SCAN", "program": "The DFT code and BoltzTraP2 26.3.1", "known_error": "In our tests on 28 metals, its plasma frequencies missed the measured ones by 13% in the median and were mostly too high, most of all in the magnets Fe and FeSn, at 1.7 and 2.6 times the measured."}, "notes": ["BoltzTraP2 interpolated the bands from 15718 irreducible k-points. The sums over the Fermi surface are at 300 K, without spin–orbit coupling. The plasma frequency is Drude's, unscreened. All electrons are taken to have one mean free path λ, which isn't calculated. Correlations that make electrons heavier are left out."], "values": {"plasma_frequency_eV": 6.62, "rms_fermi_velocity_1e5_m_per_s": 10.1, "resistivity_times_mean_free_path_1e-16_ohm_m2": 11.9, "lowest_plasma_frequency_eV": 5.88, "highest_plasma_frequency_eV": 7.19, "resistivity_times_mean_free_path_along_best_axis_1e-16_ohm_m2": 10.1, "resistivity_times_mean_free_path_along_worst_axis_1e-16_ohm_m2": 14.2}, "structure": {"cell": {"a": 4.401, "b": 6.126, "c": 13.93}, "sites": [["Au", "4g", 0, 0.2545, 0], ["Au", "4i", 0, 0, 0.196], ["Au", "8l", 0, 0.2356, 0.3673], ["Zn", "4j", 0.5, 0, 0.3213], ["Si", "2b", 0, 0.5, 0.5]], "relaxed_in": "r²SCAN", "starting_structure": "a calculated one from the Alexandria database"}, "ground_state": {"method": "r²SCAN", "program": "dft", "energy_above_hull_meV_per_atom": 42, "magnetic_order": "none"}, "notes_on_the_results": {"notes": ["The plasma frequency is 7.19 eV along a, 6.73 along b and 5.88 along c, with a root mean square of 6.62. On their own k-mesh, these sums have 0.28 states per eV and atom at the Fermi level.", "The resistivity times λ is 10.1 × 10⁻¹⁶ Ω m² along a, 12.0 along b and 14.2 along c, with a harmonic mean of 11.9.", "The remaining notes are on the crystal's structure and ground state.", "The crystal's relaxation began in space group C2/m with 11 atoms in the primitive cell, and ended within 0.03 Å of the higher symmetry of space group Immm."]}, "run_times": {"this_property": ["r²SCAN single point with band energies, 37 runs (11 atoms, 243 k-points): from 13 s (bands at 112 k-points) to 57 s (bands at 320 k-points) on 16 vCPUs, summing to 17 min.", "BoltzTraP2, band interpolation and Boltzmann transport, 4 runs (11 atoms, 6 bands): from 12 s (304 irreducible k-points) to 31 s (2,342 irreducible k-points) on 4 vCPUs (Intel Xeon), summing to 70 s.", "BoltzTraP2, band interpolation and Boltzmann transport, 2 runs (11 atoms, 6 bands): 3.2 min (7,722 irreducible k-points) and 14 min (15,718 irreducible k-points) on 32 vCPUs.", "Together these used 14 vCPU-hours."]}}